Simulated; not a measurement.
{"formula": "MgSnSiO5", "space_group": "C2/c", "property": "refractive index and optical absorption", "method": {"name": "r²SCAN by independent particles, moved to HSE06's gap, without excitons, local fields, phonons or spin–orbit coupling", "program": "dft", "known_error": "In our tests on 54 crystals with direct gaps over 1.2 eV, it missed the refractive index measured below the gap by 3% on average, while Abbe numbers were about a quarter too high, and absorption near the edge was often only half the measured."}, "notes": ["The remaining notes are on the crystal's structure and ground state.", "The gap in r²SCAN is typically 20 to 30% too narrow, by our tests."], "structure": {"cell": {"a": 6.547, "b": 8.45, "c": 7.184, "beta": 113.54}, "sites": [["Mg", "4e", 0, 0.3377, 0.25], ["Sn", "4a", 0, 0, 0], ["Si", "4e", 0, 0.6755, 0.25], ["O", "4e", 0, 0.1038, 0.25], ["O", "8f", 0.1272, 0.2118, 0.6455], ["O", "8f", 0.1662, 0.4491, 0.9145]], "relaxed_in": "r²SCAN", "starting_structure": "a calculated one from the Alexandria database"}, "values": {"refractive_index_at_long_wavelengths": 1.73, "electronic_permittivity": 3.0, "refractive_index_at_589_nm": 1.75, "refractive_index_at_589_nm_by_polarisation": {"at 11° from a": 1.74, "along b": 1.75, "at 34° from c": 1.76}, "birefringence_at_long_wavelengths": 0.013, "birefringence_at_589_nm": 0.014, "abbe_number": 57, "onset_of_direct_absorption_at_1_per_μm_eV": 5.26, "onset_above_band_gap_eV": 0.42, "onset_of_direct_absorption_at_10_per_μm_eV": 6.49, "direct_absorption_at_589_nm_per_μm": 0, "efficiency_of_an_ideal_solar_cell_0.5_μm_thick_by_direct_absorption_percent": 0.0}, "ground_state": {"method": "r²SCAN", "program": "dft", "energy_above_hull_meV_per_atom": 89, "magnetic_order": "none"}, "notes_on_the_results": {"notes": ["Every transition is moved up by 1.10 eV, which makes the least direct gap 4.84 eV, as in HSE06. That is also its band gap.", "The transition across r²SCAN's least direct gap, at Γ, is forbidden or nearly so: its Kane energy 2|p|²/m is under 0.01 eV. The first transition at that point whose mean Kane energy is 1 eV or more lies 0.33 eV higher.", "Direct absorption that is under 1 per μm, but can still matter in a thick piece, begins at the least direct gap of 4.84 eV.", "Some polarisation reaches 1 per μm at 5.18 eV, and at 6.10 eV all of them do, a spread of 0.92 eV. The first polarisation lies perpendicular to the bc plane and the last along b, 90° apart.", "The onsets share the error of HSE06's gap. In our tests on crystals other than halides to which it gave 4 to 6 eV, HSE06 missed 14 measured band gaps by 0.4 eV on average, nearly always too narrow, and 28 edges of absorption by as much, either way."]}, "run_times": {"this_property": ["HSE06 single point with band energies (16 atoms, 30 k-points, bands at 4 k-points): 9 s on 16 vCPUs (AMD EPYC).", "r²SCAN single point with independent-particle optics (16 atoms, 100 k-points, 50-point k-mesh for the optics, 101 bands, k·p interpolation between the k-points): 50 s on 4 vCPUs (AMD EPYC).", "r²SCAN single point with independent-particle optics (16 atoms, 100 k-points, 1 k-point for the optics, 26 empty bands): 15 s on 4 vCPUs (AMD EPYC).", "Together these used 6.7 vCPU-minutes."]}}